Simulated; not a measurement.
{"material": "ZrO2 with Nd on 6.25% of the cation sites and compensating vacancies on 1.56% of the O sites, as a (111) film at -2% biaxial strain", "series": ["ZrO2 with 2 X on cation sites and 1 anion vacancy, in a cell of 32 formula units, as a (111) film at -2% strain: the element X changes", "Fluorite oxides with 2 Nd on cation sites and 1 anion vacancy, in a cell of 32 formula units, as a (111) film at -2% strain: the host changes", "ZrO2 with 2 Nd on cation sites and 1 anion vacancy, in a cell of 32 formula units, as a (111) film: the strain changes"], "method": "Plane-wave PAW DFT in our DFT code, with static nuclei, in a neutral periodic cell of 32 formula units, Zr30Nd2O63. Structures were searched with the learned potential PET-MAD, which also proposed the steps, and relaxed on r²SCAN+rVV10's forces at the k-point (¼, ¼, ¼). Values in r²SCAN, PBEsol and LDA are each relaxed again in that functional, on its own lattice, and HSE06's are single points on the r²SCAN+rVV10 structures. Energies, gaps and charges are taken on four k-points that include Γ, after a search for lower electronic states, which also tries spin in the main method, and in the others if the gap is narrow. A gap is between the last filled and the first empty level there, a defect's included. The smooth cutoff is centred at 570 eV, or 510 eV in HSE06. The film is a bulk cell with no surfaces, whose plane is held at this strain from the same composition's stress-free polar phase (positive is tensile). It can stretch and shear out of that plane. The polar phase's long axis is a, its polar and spacer layers alternate along b, and its polar axis is c. Space groups are those of the pure oxides. The starting state was tested for a plateau by relaxing its atoms further, towards 0.001 eV/Å, and then its cell if they moved, and any fall of over 0.5 meV per formula unit was kept. The reversed states and any minimum on a route weren't tested so. The cations are in one fixed quasi-random arrangement. The 4f shell of Nd is held in the core. Coordinations are Hoppe's effective ones, with their weighted bond lengths. The dopants' and vacancies' sites aren't searched again in the reversed state, so it can differ in energy. Uniform reversal is a climbing elastic band on which the rows of anions along c are held in step, as is the ions' net shift along a and b. The atoms are otherwise free. A barrier is its top over the starting state. That top wasn't tested for a second unstable direction, so a lower way may lie beside it. The polarisation is half the charge that a reversal moves along c, by Berry phases. Those phases, and the images' and the reversed state's energies, are at (¼, ¼, ¼). The steepest slope is the field along c at which the band's own path would run downhill throughout. Nothing is relaxed in a field, so it only estimates the intrinsic coercive field. Real films switch by nuclei and moving walls, at lower fields. The free path holds no atoms, and its barrier depends on the cell's size. It was searched with PET-MAD, on which its way between the saddles rests. The other methods have only the saddle that is highest in the main one.", "known_errors": ["The checks against measurements give mean differences, for r²SCAN+rVV10 unless another method is named. Our marks were set beforehand. A value's is in brackets, and changes between compositions or stresses have to be within 50% of their size, with 80% going the right way.", "The polarisation by the tetragonal route, against spontaneous ones inferred from Y-doped HfO2 films: 12% off on 3 values (mark 20%). This met our marks.", "That polarisation, against √3 times the remanent one of (111) HfO2 films with Ce, Y or Zr: 2.1 times as large on 5 values (mark 20%); the changes are 46% off; 2 of 2 go the right way. This missed our marks. A remanent value counts only the part of a film that is polar and switches.", "The steepest slope of a uniform reversal's energy against its polarisation, on the route where it's least, against the coercive fields along c of (111) HfO2 films with Ce, Y or Zr: 7.7 times as large on 5 values (mark 50%). This missed our marks. Films switch by nuclei and moving walls.", "Barriers have no measured values. Other dopants weren't checked, nor the effects of vacancies or strain.", "VASP's r²SCAN+rVV10 differs by 4% on 22 barriers (of 74 meV per formula unit on average).", "In undoped crystals, on 24 barriers (of 106 meV per formula unit on average), the differences from the RPA are 5% for r²SCAN+rVV10, 7% for r²SCAN, 5% for PBEsol, 9% for LDA and 12% for HSE06.", "The free path is searched twice, the second time harder, and the lower sound one is kept. ", "Our DFT code warns that the Berry phases' mesh is coarse, but 2×2×4 k-points changed 15 polarisations by 0.3% at most.", "Another quasi-random arrangement of the dopants changed 48 uniform barriers by 11% on average, and 37 meV per formula unit at most."], "doubts": ["Some of these results are doubtful; see the notes after them."], "starting_state": {"r²SCAN+rVV10": {"a_b_c_A": [5.245, 5.063, 5.112], "angles_deg": [88.1, 88.4, 88.5], "volume_per_cation_site_A3": 33.89, "by_element": {"Nd": {"coordination": 6.9, "bond_A": 2.36, "bader_charge_e": 2.21}, "Zr": {"coordination": 6.6, "bond_A": 2.13, "bader_charge_e": 2.68}, "O": {"coordination": 3.3, "bond_A": 2.135, "bader_charge_e": -1.35}}, "mean_anion_shifts_from_fluorite_A": {"tetragonal_along_a": 0.354, "polar_along_c": 0.268, "antipolar_along_c": 0.258}, "mean_stress_in_the_plane_GPa": -6.8}, "gap_eV": {"r²SCAN+rVV10": 4.03, "HSE06": 5.14}}, "uniform_reversal": {"by the tetragonal structure": {"motion": "The threefold oxygens go back through their fluorite sites, and the same layers end polar.", "barrier_meV_per_formula_unit": {"r²SCAN+rVV10": 40.5, "PBEsol": 40.5, "HSE06": 39.6}, "polarisation_uC_per_cm2": {"r²SCAN+rVV10": 46.7, "PBEsol": 47.0}, "steepest_slope_as_a_field_there_and_back_MV_per_cm": {"r²SCAN+rVV10": [8.8, 4.4], "PBEsol": [20.5, 8.7]}, "reversed_state's_energy_meV_per_formula_unit": {"r²SCAN+rVV10": 35.8, "PBEsol": 32.6}, "r²SCAN+rVV10": {"tetragonal_minimum": "yes", "note": "A structure on the way lies below both polar states, so they're only metastable against it.", "polarisation_normal_to_the_film_uC_per_cm2": 27.9, "anions'_mean_travel_against_the_cations_A": 0.506, "effective_charge_of_an_anion_over_that_travel_e": -1.98, "images": {"charge_switched_uC_per_cm2": [0.0, 5.9, 12.3, 17.9, 27.1, 34.8, 41.8, 48.3, 57.4, 68.7, 79.0, 86.8, 93.4], "energy_meV_per_formula_unit": [0.0, 2.4, 6.5, 7.4, 4.3, -2.4, -6.4, 3.0, 17.8, 33.9, 40.5, 38.1, 35.8], "largest_force_left_eV_per_A": 0.07}}, "top": {"r²SCAN+rVV10": {"a_b_c_A": [5.256, 5.08, 5.096], "angles_deg": [88.0, 88.4, 88.2], "volume_per_cation_site_A3": 33.97, "by_element": {"Nd": {"coordination": 6.7, "bond_A": 2.327, "bader_charge_e": 2.2}, "Zr": {"coordination": 6.4, "bond_A": 2.13, "bader_charge_e": 2.69}, "O": {"coordination": 3.3, "bond_A": 2.138, "bader_charge_e": -1.35}}, "mean_anion_shifts_from_fluorite_A": {"tetragonal_along_a": 0.295, "polar_along_c": -0.155, "antipolar_along_c": -0.124}, "mean_stress_in_the_plane_GPa": -6.3}, "gap_eV": {"r²SCAN+rVV10": 3.92, "HSE06": 5.0}}}, "with the layers changing roles": {"motion": "The spacer layers turn polar as the polar ones turn into spacers. Halfway is the Pbcn structure, or the tetragonal one where the antipolar shift vanishes.", "barrier_meV_per_formula_unit": {"r²SCAN+rVV10": 37.1, "r²SCAN": 33.9, "PBEsol": 32.4, "HSE06": 36.0}, "polarisation_uC_per_cm2": {"r²SCAN+rVV10": 50.4, "r²SCAN": 45.9, "PBEsol": 48.0}, "steepest_slope_as_a_field_there_and_back_MV_per_cm": {"r²SCAN+rVV10": [6.7, 3.7], "r²SCAN": [5.9, 2.8], "PBEsol": [6.4, 2.7]}, "reversed_state's_energy_meV_per_formula_unit": {"r²SCAN+rVV10": 26.3, "r²SCAN": 26.9, "PBEsol": 26.4}, "antipolar_shift_near_halfway_A": {"r²SCAN+rVV10": 0.03, "r²SCAN": 0.02, "PBEsol": 0.02}, "r²SCAN+rVV10": {"polarisation_normal_to_the_film_uC_per_cm2": 30.1, "anions'_mean_travel_against_the_cations_A": 0.547, "effective_charge_of_an_anion_over_that_travel_e": -1.98, "images": {"charge_switched_uC_per_cm2": [0.0, 7.7, 16.3, 25.0, 32.3, 39.6, 44.4, 44.5, 50.4, 65.9, 79.7, 90.7, 100.7], "energy_meV_per_formula_unit": [0.0, 4.3, 9.7, 10.0, 6.7, 2.4, 1.6, 5.9, 9.3, 26.7, 37.2, 32.2, 26.3], "largest_force_left_eV_per_A": 0.08}}, "top": {"r²SCAN+rVV10": {"a_b_c_A": [5.244, 5.085, 5.099], "angles_deg": [88.0, 88.5, 88.3], "volume_per_cation_site_A3": 33.94, "by_element": {"Nd": {"coordination": 6.9, "bond_A": 2.339, "bader_charge_e": 2.2}, "Zr": {"coordination": 6.4, "bond_A": 2.128, "bader_charge_e": 2.69}, "O": {"coordination": 3.3, "bond_A": 2.137, "bader_charge_e": -1.35}}, "mean_anion_shifts_from_fluorite_A": {"tetragonal_along_a": 0.295, "polar_along_c": -0.157, "antipolar_along_c": 0.147}, "mean_stress_in_the_plane_GPa": -6.7}, "gap_eV": {"r²SCAN+rVV10": 3.87, "HSE06": 4.95}}}, "across the cation planes": {"motion": "The threefold oxygens go on through a plane of cations, by the Pbcm structure. That moves charge the opposite way to the other two routes.", "barrier_meV_per_formula_unit": {"r²SCAN+rVV10": 113.1, "r²SCAN": 126.8, "PBEsol": 118.4, "LDA": 117.5, "HSE06": 146.5}, "polarisation_uC_per_cm2": {"r²SCAN+rVV10": 64.5, "r²SCAN": 66.4, "PBEsol": 65.5, "LDA": 69.2}, "steepest_slope_as_a_field_there_and_back_MV_per_cm": {"r²SCAN+rVV10": [12.8, 12.5], "r²SCAN": [13.4, 13.5], "PBEsol": [13.1, 13.2], "LDA": [14.6, 13.6]}, "reversed_state's_energy_meV_per_formula_unit": {"r²SCAN+rVV10": 9.8, "r²SCAN": 11.9, "PBEsol": 10.8, "LDA": 10.3}, "r²SCAN+rVV10": {"polarisation_normal_to_the_film_uC_per_cm2": 38.5, "anions'_mean_travel_against_the_cations_A": 0.687, "effective_charge_of_an_anion_over_that_travel_e": -2.02, "images": {"charge_switched_uC_per_cm2": [0.0, 4.9, 14.5, 27.7, 45.8, 66.8, 82.1, 96.6, 109.8, 120.8, 128.9], "energy_meV_per_formula_unit": [0.0, 3.8, 18.1, 53.3, 92.7, 113.2, 102.6, 74.7, 40.4, 16.6, 9.8], "largest_force_left_eV_per_A": 0.04}}, "top": {"r²SCAN+rVV10": {"a_b_c_A": [5.276, 5.007, 5.024], "angles_deg": [89.7, 89.0, 88.7], "volume_per_cation_site_A3": 33.17, "by_element": {"Nd": {"coordination": 6.6, "bond_A": 2.363, "bader_charge_e": 2.19}, "Zr": {"coordination": 6.1, "bond_A": 2.118, "bader_charge_e": 2.67}, "O": {"coordination": 3.1, "bond_A": 2.114, "bader_charge_e": -1.34}}, "mean_anion_shifts_from_fluorite_A": {"tetragonal_along_a": 0.361, "polar_along_c": 0.616, "antipolar_along_c": 0.617}, "mean_stress_in_the_plane_GPa": -5.4}, "gap_eV": {"r²SCAN+rVV10": 3.7, "HSE06": 4.75}}}}, "easiest_uniform_route": {"r²SCAN+rVV10": "with the layers changing roles", "PBEsol": "with the layers changing roles", "HSE06": "with the layers changing roles"}, "lowest_free_path_found": {"search": "PET-MAD relaxed 14 paths, towards 3 reversed states. The one that was kept, by its r²SCAN+rVV10 top, began as the route with the layers changing roles, taken as a moving front. It has 2 high summits in PET-MAD, of which r²SCAN+rVV10 refined 2.", "barrier_meV_per_formula_unit": {"r²SCAN+rVV10": 28.1, "r²SCAN": 27.9, "PBEsol": 26.6}, "PET-MAD": {"deepest_well_on_the_way_under_both_polar_states_meV_per_formula_unit": 5}, "r²SCAN+rVV10": {"barrier_eV_per_cell": 0.9, "barrier_over_the_lowest_uniform_one": 0.76, "rows_of_oxygen_at_the_top": {"under a fifth of the way": 1, "on their way": 5, "over four fifths of the way": 10}}, "top": {"r²SCAN+rVV10": {"a_b_c_A": [5.241, 5.085, 5.104], "angles_deg": [87.9, 88.5, 88.3], "volume_per_cation_site_A3": 33.95, "by_element": {"Nd": {"coordination": 7.0, "bond_A": 2.349, "bader_charge_e": 2.2}, "Zr": {"coordination": 6.5, "bond_A": 2.129, "bader_charge_e": 2.69}, "O": {"coordination": 3.3, "bond_A": 2.138, "bader_charge_e": -1.35}}, "mean_anion_shifts_from_fluorite_A": {"tetragonal_along_a": 0.306, "polar_along_c": -0.18, "antipolar_along_c": 0.171}, "mean_stress_in_the_plane_GPa": -6.4}, "gap_eV": {"r²SCAN+rVV10": 3.89, "HSE06": 4.97}}}, "changes": {"from": "ZrO2 with Nd on 6.25% of the cation sites and compensating vacancies on 1.56% of the O sites, as a (111) film at 0% biaxial strain", "the barrier to uniform reversal by the tetragonal structure, in meV per formula unit": {"r²SCAN+rVV10": -1.4, "PBEsol": 2.7, "HSE06": 1.9, "methods_agree_on_the_sign": "too close to tell among these, but there is no value in r²SCAN and LDA"}, "the barrier to uniform reversal with the layers changing roles, in meV per formula unit": {"r²SCAN+rVV10": 2.9, "r²SCAN": 1.2, "PBEsol": 0.2, "HSE06": 3.8, "methods_agree_on_the_sign": "too close to tell among these, but there is no value in LDA"}, "the barrier to uniform reversal across the cation planes, in meV per formula unit": {"r²SCAN+rVV10": -13.0, "r²SCAN": -9.9, "PBEsol": -10.0, "LDA": -10.3, "HSE06": -8.2, "methods_agree_on_the_sign": "yes"}, "the barrier on the lowest free path found, in meV per formula unit": {"r²SCAN+rVV10": 0.6, "r²SCAN": 1.5, "PBEsol": 1.0, "methods_agree_on_the_sign": "too close to tell among these, but there is no value in LDA"}, "the polarisation that reverses by the tetragonal structure, in μC/cm²": {"r²SCAN+rVV10": -0.3, "PBEsol": -0.7, "methods_agree_on_the_sign": "too close to tell among these, but there is no value in r²SCAN and LDA"}, "the polarisation that reverses across the cation planes, in μC/cm²": {"r²SCAN+rVV10": -1.1, "r²SCAN": -0.9, "PBEsol": -0.5, "LDA": 3.2, "methods_agree_on_the_sign": "no"}}, "r²SCAN+rVV10_structure_at_the_top_with_the_layers_changing_roles": {"cell_A": [[10.485, 0.204, 0.157], [0.107, 10.167, 0.157], [0.107, 0.204, 10.195]], "fractional_positions": {"Nd": "0.0000 0.9969 0.0259; 0.2427 0.5004 0.2715", "Zr": "0.0087 0.9959 0.5260; 0.9839 0.2594 0.2796; 0.9896 0.2614 0.7771; 0.0048 0.4992 0.0246; 0.0134 0.4894 0.5287; 0.9837 0.7552 0.2778; 0.9878 0.7545 0.7718; 0.2384 0.9963 0.2857; 0.2405 0.9939 0.7738; 0.2403 0.2333 0.0035; 0.2664 0.2582 0.5297; 0.2414 0.5032 0.7808; 0.2595 0.7626 0.0337; 0.2644 0.7584 0.5320; 0.5032 0.0063 0.0276; 0.5121 0.9937 0.5335; 0.4986 0.2435 0.2781; 0.4918 0.2608 0.7812; 0.5096 0.5122 0.0129; 0.5093 0.4938 0.5274; 0.4905 0.7603 0.2795; 0.4868 0.7608 0.7782; 0.7422 0.0027 0.2810; 0.7428 0.9976 0.7817; 0.7553 0.2595 0.0295; 0.7630 0.2591 0.5332; 0.7360 0.5035 0.2801; 0.7470 0.5030 0.7758; 0.7560 0.7592 0.0298; 0.7624 0.7587 0.5305", "O": "0.1668 0.1021 0.1260; 0.0733 0.1006 0.3622; 0.1740 0.1007 0.6095; 0.1081 0.1275 0.8704; 0.1039 0.3581 0.1443; 0.1325 0.3525 0.4091; 0.1150 0.3642 0.6548; 0.1374 0.3722 0.8973; 0.1580 0.6048 0.0951; 0.0759 0.6086 0.3761; 0.1679 0.6073 0.6212; 0.0771 0.6031 0.8610; 0.1166 0.8509 0.1609; 0.1417 0.8660 0.4084; 0.1089 0.8683 0.6533; 0.1438 0.8597 0.8935; 0.4051 0.1766 0.1174; 0.3302 0.1479 0.3701; 0.4241 0.1486 0.6260; 0.3475 0.1328 0.8704; 0.4002 0.3812 0.3958; 0.3606 0.3903 0.6529; 0.3854 0.3837 0.9176; 0.4055 0.6364 0.1320; 0.3353 0.6601 0.3795; 0.4197 0.6450 0.6291; 0.3393 0.6416 0.8789; 0.3591 0.8951 0.1507; 0.3952 0.8950 0.4028; 0.3623 0.8880 0.6514; 0.3897 0.8873 0.9032; 0.6473 0.1239 0.1358; 0.5841 0.1019 0.3789; 0.6713 0.1043 0.6223; 0.5935 0.1203 0.8802; 0.5817 0.3807 0.1488; 0.6451 0.3616 0.3977; 0.6106 0.3625 0.6491; 0.6394 0.3760 0.8967; 0.6553 0.6185 0.1257; 0.5769 0.6055 0.3730; 0.6677 0.6034 0.6175; 0.5930 0.6208 0.8720; 0.6022 0.8783 0.1518; 0.6418 0.8636 0.4018; 0.6127 0.8634 0.6556; 0.6339 0.8760 0.9057; 0.8936 0.1534 0.1383; 0.8280 0.1470 0.3805; 0.9237 0.1502 0.6244; 0.8399 0.1408 0.8787; 0.8445 0.3947 0.1470; 0.8891 0.3939 0.4011; 0.8621 0.3891 0.6514; 0.8894 0.3837 0.9015; 0.9121 0.6476 0.1233; 0.8219 0.6517 0.3688; 0.9156 0.6447 0.6214; 0.8328 0.6394 0.8775; 0.8455 0.8817 0.1563; 0.8918 0.8894 0.4009; 0.8585 0.8912 0.6466; 0.8803 0.8762 0.8919"}}, "notes_on_the_results": {"doubts": ["In r²SCAN, the reversed state of the route by the tetragonal structure relaxed to a structure nearer to the tetragonal phase. It ended 0.26 Å rms from the pure tetragonal phase, with 1 atom over 0.7 Å from its sites, and 15% of the way to the antipolar phase.", "In LDA, the reversed state of the route by the tetragonal structure relaxed to a structure nearer to the tetragonal phase. It ended 0.14 Å rms from the pure tetragonal phase, with 0 atoms over 0.7 Å from its sites, and 10% of the way to the polar phase.", "In LDA, the reversed state of the route with the layers changing roles relaxed to a structure nearer to the tetragonal phase. It ended 0.14 Å rms from the pure tetragonal phase, with 0 atoms over 0.7 Å from its sites, and 9% of the way to the polar phase.", "In LDA no saddle was found near the free path's top, so it has no value there.", "The structure found as the free path's top lies no higher than an end of its path in HSE06 (27.6 meV per formula unit), so it's no top there, and isn't given as a barrier."]}, "run_times": ["tighter r²SCAN+rVV10 relaxations of the phases in our DFT code, 5 runs (95 atoms): 46 to 113 s each on 8 vCPUs (AMD EPYC 9755, Intel Xeon).", "one route's r²SCAN+rVV10 relaxations and elastic bands in our DFT code, with starts and steps from PET-MAD, 3 runs (95 atoms): 1,079 to 1,281 s each on 8 vCPUs (AMD EPYC 9755).", "a search for paths with PET-MAD, and its r²SCAN+rVV10 saddles in our DFT code, 2 runs (95 atoms): 1,158 to 1,767 s each on 16 vCPUs (Intel Xeon 6975P-C).", "r²SCAN+rVV10 single points in our DFT code, with a search for lower electronic states and Bader charges (95 atoms): 2,094 s on 8 vCPUs (AMD EPYC 9755).", "the phases, bands and saddle relaxed again in r²SCAN, in our DFT code, with steps from PET-MAD (95 atoms): 2,235 s on 8 vCPUs (AMD EPYC 9755).", "tighter r²SCAN relaxations of the phases in our DFT code (95 atoms): 210 s on 8 vCPUs (AMD EPYC 9755).", "r²SCAN single points in our DFT code, with a search for lower electronic states (95 atoms): 633 s on 8 vCPUs (AMD EPYC 9755).", "the phases, bands and saddle relaxed again in PBEsol, in our DFT code, with steps from PET-MAD (95 atoms): 1,702 s on 8 vCPUs (AMD EPYC 9755).", "tighter PBEsol relaxations of the phases in our DFT code (95 atoms): 207 s on 8 vCPUs (AMD EPYC 9755).", "PBEsol single points in our DFT code, with a search for lower electronic states (95 atoms): 422 s on 8 vCPUs (AMD EPYC 9755).", "the phases, bands and saddle relaxed again in LDA, in our DFT code, with steps from PET-MAD (95 atoms): 1,145 s on 8 vCPUs (AMD EPYC 9755).", "tighter LDA relaxations of the phases in our DFT code (95 atoms): 193 s on 8 vCPUs (AMD EPYC 9755).", "LDA single points in our DFT code, with a search for lower electronic states (95 atoms): 219 s on 8 vCPUs (AMD EPYC 9755).", "HSE06 single points in our DFT code, with a search for lower electronic states, 2 runs (95 atoms): 12 to 58 s each on one H100.", "r²SCAN+rVV10 single points in our DFT code, with a search for lower electronic states and Berry phases (95 atoms): 2,152 s on 8 vCPUs (AMD EPYC 9755).", "r²SCAN single points in our DFT code, with a search for lower electronic states and Berry phases (95 atoms): 1,380 s on 8 vCPUs (AMD EPYC 9755).", "PBEsol single points in our DFT code, with a search for lower electronic states and Berry phases (95 atoms): 1,334 s on 8 vCPUs (AMD EPYC 9755).", "LDA single points in our DFT code, with a search for lower electronic states and Berry phases (95 atoms): 350 s on 8 vCPUs (AMD EPYC 9755)."]}